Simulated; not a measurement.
{"formula": "LaSn", "space_group": "Cmcm", "property": "surface energy and work function", "of": {"face": "(0 0 1)", "termination": "LaSn, with LaSn at 2.22 Å beneath it as cut"}, "method": {"name": "r²SCAN on a slab", "program": "dft", "known_error": "In our r²SCAN tests, work functions were 0.2 eV too low on average and up to 0.7 (37 faces of 16 crystals), and five elements' mean surface energies within 21% of measurement; compounds' are untested."}, "notes": ["The surface stress is rough: in our test on one face of a metal, it went from 0.8 to 1.9 N/m with the mesh and the thickness.", "The cut breaks 13.8 La–Sn (3.34 Å), 3.4 La–La (3.95 Å) and 3.4 Sn–Sn (3.04 Å) bonds per nm², for the two new faces together.", "The slab is bare and stoichiometric. A learned potential (PET-OMat) chose its cut and starting positions, from which r²SCAN relaxed it. A reconstruction may have been missed, and no other thickness was tried.", "The values leave out spin–orbit coupling."], "values": {"surface_energy_J_per_m2": 0.8, "work_function_eV": 3.09, "tensile_surface_stress_averaged_over_directions_N_per_m": 1.6, "outer_atoms_move_out_from_slab_middle_A": {"La": 0.0, "Sn": 0.1}}, "structure": {"cell": {"a": 4.839, "b": 12.006, "c": 4.446}, "sites": [["La", "4c", 0, 0.1361, 0.25], ["Sn", "4c", 0, 0.4136, 0.25]], "relaxed_in": "r²SCAN", "starting_structure": "a calculated one from the Materials Project", "slab": {"atoms": 12, "thickness_A": 13.3, "surface_cell": {"a": 4.84, "b": 6.47, "gamma": 68.0}}}, "ground_state": {"method": "r²SCAN", "program": "dft", "energy_above_hull_meV_per_atom": 0, "magnetic_order": "none"}, "run_times": {"this_property": ["The learned potential PET-OMat, first guess at the structure, which DFT may not use (4 atoms): 9 s on 4 vCPUs (AMD EPYC).", "The learned potential PET-OMat, screening and relaxations of candidate slabs, 3 runs (at most 112 atoms): from 19 s (1 face) to 87 s (13 faces) on 16 vCPUs (AMD EPYC), summing to 2.2 min.", "r²SCAN relaxation in a fixed cell, 3 runs (12 atoms, cell with vacuum): from 17 s (72 k-points, 4 steps) to 21 s (54 k-points, 5 steps) on 16 vCPUs (AMD EPYC), summing to 56 s.", "r²SCAN single point, 3 runs (12 atoms, cell with vacuum): from 17 s (117 k-points) to 24 s (144 k-points) on 16 vCPUs (AMD EPYC), summing to 60 s.", "r²SCAN single point, 3 runs (4 atoms): from 29 s (2,160 k-points) to 37 s (1,716 k-points) on 4 vCPUs (AMD EPYC), summing to 1.7 min.", "Together these used 74 vCPU-minutes.", "These runs were for 3 cuts of its faces together."]}}